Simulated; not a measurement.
{"formula": "TmPtSb", "space_group": "F-43m", "property": "Bader charges", "method": {"name": "r²SCAN, with Bader's analysis of the density", "program": "our DFT code", "known_error": "In our tests on ten compounds of lanthanides with 4f in the core, our DFT code's charge on the lanthanide was 0.03 to 0.08 e higher than VASP's, and no other element's differed by more."}, "notes": ["A Bader charge is not an oxidation state: in a salt it's usually smaller, and in an alloy it also counts how the atoms share the space.", "Our own script averages the atoms' charges, and gives any maximum of the density on a bond between two like atoms of a non-metal or metalloid to those atoms.", "The values leave out spin–orbit coupling.", "The remaining notes are on the crystal's structure and ground state.", "Tm is calculated as trivalent, with its 4f electrons held in the core, so their moment and levels are left out. Its PAW file is pslibrary's, regenerated with an added f projector that was set by agreement with VASP.", "The ground state's band edges weren't searched for again with spin–orbit coupling, so its gap with that may be too wide. The ground state's two gaps alone don't show whether spin–orbit coupling has inverted the bands.", "With spin–orbit coupling a gap in r²SCAN is usually too narrow, unless the bands are inverted, so it needn't be nearer the real one than the gap without.", "The ground state's values with spin–orbit coupling are our DFT code's without it, plus the changes that VASP finds in r²SCAN, since our DFT code can't add it with our PAW files that hold 4f electrons in the core."], "caution": "The crystal's structure or ground state is in some doubt; see the notes after the results.", "structure": {"cell": {"a": 6.511}, "sites": [["Tm", "4a", 0, 0, 0], ["Pt", "4c", 0.25, 0.25, 0.25], ["Sb", "4b", 0.5, 0.5, 0.5]], "relaxed_in": "r²SCAN", "starting_structure": "a calculated one from the Materials Project"}, "values": {"mean_charges_e": {"Tm": 1.7, "Pt": -1.5, "Sb": -0.2}, "mean_basin_volumes_Å3": {"Tm": 15.4, "Pt": 26.0, "Sb": 27.6}}, "ground_state": {"method": "r²SCAN", "program": "our DFT code", "energy_above_hull_meV_per_atom": 0, "magnetic_order_without_4f_moments": "none"}, "notes_on_the_results": {"notes": ["The remaining notes are on the crystal's structure and ground state.", "Without spin–orbit coupling, a narrow gap in r²SCAN of a compound of Sb, Te, Hg or Tl can be too wide as well as too narrow."]}, "run_times": {"this_property": ["Our DFT code, r²SCAN single point with Bader charges (3 atoms, 8×8×8 k-mesh): 5 s on 4 vCPUs (AMD EPYC)."]}}